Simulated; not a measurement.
{"formula": "SrNi2Si2", "space_group": "Fddd", "property": "relaxed structure and formation energy", "method": {"name": "r²SCAN", "program": "dft", "known_error": "On alloys and other crystals with few anions or none in our tests, it missed measured formation enthalpies by 0.05 eV per atom and volumes by 1.5% on average. Its competing phases and elements may have used any of our builds. Put on one zero, their energies agreed within 0.13 meV per atom in nine of ten, but about one magnetic run in fifty ended in another state."}, "notes": ["A learned potential took the relaxation's first steps, and DFT finished it. No distortion of lower symmetry was looked for, except any that an order of spins or orbitals brings, so the crystal may be unstable against one.", "The hull is built from a list of measured and predicted phases of these elements, in the same method. Most of those were relaxed by a learned potential and then loosely by DFT, which in a few left the potential's cell as it was.", "In our tests the cohesive energies of 22 transition metals missed by 0.4 eV per atom on average, and a compound carries its elements' errors in proportion.", "The states at the Fermi level are averaged over about 0.1 eV.", "The formation energy is relative to fcc Sr (ferromagnetic in r²SCAN, unlike the real metal; the moments lower that metal by about 8 meV per Sr atom), ferromagnetic fcc Ni and diamond Si."], "structure": {"origin_choice": 2, "cell": {"a": 5.819, "b": 10.117, "c": 11.754}, "sites": [["Sr", "8a", 0.125, 0.125, 0.125], ["Ni", "16g", 0.125, 0.125, 0.5103], ["Si", "16f", 0.125, 0.444, 0.125]], "relaxed_in": "r²SCAN", "before_relaxation": {"source": "a calculated one from the Alexandria database", "space_group": "Fddd", "origin_choice": 2, "cell": {"a": 5.797, "b": 10.153, "c": 11.943}, "sites": [["Sr", "8a", 0.125, 0.125, 0.125], ["Ni", "16g", 0.125, 0.125, 0.5116], ["Si", "16f", 0.125, 0.4423, 0.125]]}}, "values": {"formation_energy_eV_per_atom": -0.551, "energy_above_hull_meV_per_atom": 34, "cohesive_energy_eV_per_atom": 4.64, "band_gap_eV": 0.0, "states_at_fermi_level_per_eV_per_atom": 0.58, "unenhanced_sommerfeld_coefficient_mJ_per_K2_per_mol_of_atoms": 1.36, "density_g_per_cm3": 5.01, "volume_Å3_per_atom": 17.3, "magnetic_order": "none", "dimensions_of_bonding": 3, "is_polar": false, "nearest_neighbours_Å": {"Ni–Si": 2.27, "Sr–Ni": 3.21}, "neighbours": {"Sr": "8 Ni (4 at 3.21 and 4 at 3.32 Å) and 10 Si (2 at 3.23, 4 at 3.35 and 4 at 3.44 Å)", "Ni": "4 Si at 2.27 Å, 3 Ni (1 at 2.70 and 2 at 2.93 Å) and 4 Sr (2 at 3.21 and 2 at 3.32 Å)", "Si": "4 Ni at 2.27 Å, 2 Si at 3.23 Å and 5 Sr (1 at 3.23, 2 at 3.35 and 2 at 3.44 Å)"}, "lowest_mixture_of_other_formulas": [{"formula": "SrNi5Si3", "space_group": "Cmcm", "share_of_atoms": 0.6, "formation_energy_eV_per_atom": -0.587, "structure_is_from": "Alexandria"}, {"formula": "SrNiSi2", "space_group": "R-3m", "share_of_atoms": 0.267, "formation_energy_eV_per_atom": -0.574, "structure_is_from": "Alexandria"}, {"formula": "SrSi", "space_group": "Cmcm", "share_of_atoms": 0.133, "formation_energy_eV_per_atom": -0.547, "structure_is_from": "the Materials Project"}], "energy_above_that_mixture_meV_per_atom": 27}, "notes_on_the_results": {"notes": ["The crystal lies 34 meV per atom above another structure of this formula, one built by analogy with a form of BaNi₂Si₂, in space group Cmcm. That structure has a formation energy of −0.585 eV per atom and 18.0 Å³ per atom, and is listed with 10 atoms in its primitive cell. On its own mesh of k-points, that structure's gap is zero in r²SCAN.", "No lower state came from starting with parallel or opposed spins."]}, "run_times": {"relaxation_and_ground_state": ["The learned potential PET-OMat, first guess at the structure, which DFT may not use (10 atoms): 10 s on 4 vCPUs (Intel Xeon).", "r²SCAN single point, 9 runs (10 atoms): from 13 s (6×6×6 k-mesh, light settings) to 40 s (6×6×6 k-mesh, spin-polarised, light settings) on 4 vCPUs (Intel Xeon), summing to 3.9 min.", "r²SCAN single point, 3 runs (spin-polarised, light settings): from 14 s (20 atoms, 96 k-points) to 22 s (10 atoms, 6×6×6 k-mesh) on 16 vCPUs (Intel Xeon), summing to 57 s.", "r²SCAN relaxation (10 atoms, 240 k-points, 5 steps): 13 s on 16 vCPUs (AMD EPYC).", "r²SCAN single point with band energies (10 atoms, 256 k-points, bands at 240 k-points): 15 s on 16 vCPUs (Intel Xeon).", "Together these used 39 vCPU-minutes."]}}